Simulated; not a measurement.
{"formula": "Cs4BiPa3O12", "space_group": "Im-3m", "property": "effective masses", "method": {"name": "r²SCAN without spin–orbit coupling or phonons, as the bare bands' conductivity masses, averaged over each edge's carriers at 300 K", "program": "The DFT code and BoltzTraP2 26.3.1", "known_error": "We have no test on f bands, whose masses depend strongly on the functional."}, "notes": ["The distance to the next band is the least at one k-point, among the states within 0.1 eV of the edge.", "The calculated cell is nearly 4 copies of a smaller one. That folds the bands, so the next band can be the same one, brought from another wavevector.", "In reality an actinide's 5f bands are much changed by spin–orbit coupling and by correlation, which are left out, so the figures for any edge that is made of them are only a rough guide.", "The remaining notes are on the crystal's structure and ground state.", "Few compounds of Pa have been made, so a missing competing phase is likelier than usual.", "The ground state's two gaps alone don't show whether spin–orbit coupling has inverted the bands.", "Where empty 5f levels set the gap, that in r²SCAN can be far narrower than a hybrid functional's, and we haven't tested it against measurement.", "With spin–orbit coupling a gap in r²SCAN is usually too narrow, unless the bands are inverted, so it needn't be nearer the real one than the gap without."], "values": {"electron_mass_mₑ": 0.59, "electron_density_of_states_mass_mₑ": 0.56, "effective_density_of_conduction_states_at_300_K_per_cm3": 1e+19, "distance_to_the_next_conduction_band_eV": 2.02, "hole_mass_mₑ": 2.0, "hole_density_of_states_mass_mₑ": 5.3, "effective_density_of_valence_states_at_300_K_per_cm3": 3.1e+20, "distance_to_the_next_valence_band_eV": 0.0}, "structure": {"cell": {"a": 8.792}, "sites": [["Cs", "8c", 0.25, 0.25, 0.25], ["Bi", "2a", 0, 0, 0], ["Pa", "6b", 0, 0.5, 0.5], ["O", "12d", 0.25, 0, 0.5], ["O", "12e", 0.2483, 0, 0]], "relaxed_in": "r²SCAN", "starting_structure": "a calculated one from the Alexandria database"}, "ground_state": {"method": "r²SCAN", "program": "dft", "energy_above_hull_meV_per_atom": 19, "magnetic_order": "none"}, "notes_on_the_results": {"notes": ["Three bands meet at the valence top, to within 5 meV.", "The interpolation failed our checks on a uniform k-mesh of 216 points, so these masses are from one of 512, with any finer points near the band edges."]}, "run_times": {"this_property": ["r²SCAN single point with band energies, 3 runs (20 atoms, 3×3×3 k-mesh): from 16 s (bands at 16 k-points) to 26 s (bands at 29 k-points) on 4 vCPUs (Intel Xeon), summing to 67 s.", "r²SCAN single point with band energies, 9 runs (20 atoms, 3×3×3 k-mesh): from 13 s (bands at 144 k-points) to 61 s (bands at 320 k-points) on 16 vCPUs, summing to 4.7 min.", "BoltzTraP2, band interpolation and Boltzmann transport, 2 runs (20 atoms, 9 bands): 10 s (321 irreducible k-points) and 41 s (1,286 irreducible k-points) on 4 vCPUs (AMD EPYC).", "Together these used 84 vCPU-minutes."]}}